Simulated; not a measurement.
{"formula": "YInO3", "space_group": "P6_3cm", "property": "point defect", "of": {"defect": "interstitial H"}, "method": {"name": "DD-RSH-CAM supercell at one k-point, with the atoms relaxed from where r²SCAN left them after a search in PBEsol, and corrected for its size, with r²SCAN's changes of energy in a larger supercell of 210 atoms", "program": "VASP 6.6.1, with our DFT code for the band gap and the permittivities, and pydefect 0.10.1 for the correction", "known_error": "Hydrogen's levels were 0.13 eV from measured ones on average in eight semiconductors, though in wide gaps it came out deep where a shallow state is also seen; those tests had no larger supercell and no relaxation in the hybrid."}, "notes": ["Charges from +1 to −1 were calculated, in a supercell of 90 atoms whose images lie 10.9 Å apart. There, at one mean-value k-point, away from Γ, VASP relaxed 21 defect structures with PBEsol, and then, with r²SCAN, the best at each charge that the defect held. A relaxation stops, often at its first step in the second functional, once it is predicted to gain under 4 meV more in the first or 8 meV in the second, and that gain is counted. One that runs out of steps may have up to 50 meV left. The size correction (after Kumagai and Oba) uses a static permittivity of 12.5 to 12.7 by axis.", "Only its likeliest places were calculated, so a lower one may have been missed. Only the nearest neighbours are listed, so longer bonds may be left out.", "In our tests on nine oxides of Zn, Cd or main-group metals, DD-RSH-CAM's gap was always wider than the measured one, by 0.7 eV on average. So this gap may be too wide, and levels may lie nearer one edge or both than is given.", "The remaining notes are on the crystal's structure and ground state.", "The gap in r²SCAN is typically 20 to 30% too narrow, by our tests."], "caution": "The crystal's structure or ground state is in some doubt; see the notes after the results.", "values": {"host_band_gap_eV": 4.77, "stable_charges": [1, -1], "transition_levels": [{"charges": "+1/-1", "above_valence_band_eV": 4.32, "below_conduction_band_eV": 0.45}]}, "structure": {"cell": {"a": 6.288, "c": 12.27}, "sites": [["Y", "2a", 0, 0, 0], ["Y", "4b", "1/3", "2/3", 0.0356], ["In", "6c", 0.3334, 0, 0.2702], ["O", "2a", 0, 0, 0.3022], ["O", "4b", "1/3", "2/3", 0.2422], ["O", "6c", 0.3059, 0, 0.0991], ["O", "6c", 0.3622, 0, 0.4397]], "relaxed_in": "r²SCAN", "starting_structure": "a measured one from the Crystallography Open Database"}, "ground_state": {"method": "r²SCAN", "program": "our DFT code", "energy_above_hull_meV_per_atom": 4, "magnetic_order": "none"}, "notes_on_the_results": {"notes": ["VASP then relaxed the perfect cell and two of the defect's structures in DD-RSH-CAM, on the same lattice. The perfect cell's atoms moved by up to 0.02 Å, which gained 0.05 eV, and the defect's structures were given the same moves beforehand. The valence-band top is the perfect cell's highest level, moved by r²SCAN's step from its k-point to the true top. The gap of 4.77 eV is DD-RSH-CAM's by our DFT code on r²SCAN's structure, plus the 0.04 eV by which relaxing widened it at the cell's k-point. DD-RSH-CAM's share of exact exchange falls from 100% at short range to 25% at long range, which is the inverse of the crystal's electronic permittivity, and is half way between at 0.3 Å.", "With r²SCAN, VASP also relaxed the states that are stable or nearly so in a larger supercell, of 210 atoms whose images lie 13.8 Å apart, and corrected them likewise. That changed their energies by −0.02 eV at +1 and −0.07 eV at −1. DD-RSH-CAM wasn't run in that cell, and its energies at those charges are given the same changes.", "As the Fermi level rises through the gap, the defect's charge goes from +1 to −1. (+1/−1) lies 4.32 eV above the valence-band top and 0.45 eV below the conduction-band bottom. It takes more than one electron at once (negative U), and there the charge 0 lies 0.41 eV higher by a hydrogen-like estimate.", "Counting from the valence-band top, the study from r²SCAN's energies, in HSE06's gap of 3.6 eV, has (+1/−1) at 3.29 eV. That puts (+1/−1) 0.27 eV below HSE06's conduction-band bottom.", "At a charge of +1, it has 1 O at 0.95 Å. At a charge of −1, it has 3 In at 1.99 Å and 3 O at 2.28 to 2.34 Å.", "The defect's own relaxation in DD-RSH-CAM gained 0.03 eV at +1 and 0.02 eV at −1.", "From H₂ gas at 1000 K and 1 bar, whatever else that would form, H⁺ costs −2.90 eV with the Fermi level at the valence-band top.", "The remaining notes are on the crystal's structure and ground state.", "Learned potentials relaxed some other structures of this formula and put them higher, and DFT didn't calculate them, so one may still be lower."]}, "run_times": {"this_property": ["Our DFT code, r²SCAN DFPT permittivity and Born charges with their ground state (30 atoms, 75 k-points, further k-points of its own for the field's response): 63 s on 4 vCPUs (AMD EPYC 9R45).", "Our DFT code, RPA@r²SCAN dielectric matrix at one q-point with its ground state (30 atoms, 4 k-points, 1,753 empty bands, 150 eV screening cutoff): 55 s on 16 vCPUs (AMD EPYC).", "Our DFT code, DD-RSH-CAM single point (30 atoms, 32 k-points): 67 s on 16 vCPUs (AMD EPYC).", "Our DFT code, DD-RSH-CAM's screened stand-in single point with band energies (30 atoms, 32 k-points, bands at 3 k-points): 1.9 min on 16 vCPUs (AMD EPYC).", "Our DFT code, r²SCAN single point (30 atoms, 32 k-points): 22 s on 4 vCPUs (Intel Xeon 6975P-C).", "Our DFT code, HSE06 single point with band energies (30 atoms, 32 k-points, bands at 3 k-points): 97 s on 16 vCPUs (AMD EPYC).", "Our DFT code, r²SCAN single point with band energies (30 atoms, 75 k-points, bands at 4 k-points): 42 s on 4 vCPUs (Intel Xeon Platinum 8488C).", "Our DFT code, r²SCAN DFPT Γ-point phonons, permittivity and Born charges with their ground state (30 atoms, 75 k-points, further k-points of its own for the field's response): 14 min on 4 vCPUs (Intel Xeon Platinum 8375C).", "pydefect, finite-size charge corrections, 27 runs: 1 to 5 s each on 4 vCPUs, summing to 68 s.", "Its runs, timed or not, include those on the perfect crystal, and the semilocal search for the defect's structures."]}}